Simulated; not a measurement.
{"formula": "Mg4Se3S", "space_group": "Pmn2_1", "property": "spin–orbit splittings at the band edges", "method": {"name": "r²SCAN with spin–orbit coupling", "program": "dft", "known_error": "In our tests on 11 semiconductors with no atom heavier than tellurium, r²SCAN's split-off energies were typically 5% under the measured ones (in Carrier and Wei, arXiv:cond-mat/0403409), while its gaps are usually too narrow, and its spin splittings have had only one test against measurement (Sakano et al., arXiv:1205.3005)."}, "notes": ["The bands, and so the gap, were made self-consistent with spin–orbit coupling, with no atom moved.", "The remaining notes are on the crystal's structure and ground state.", "The gap in r²SCAN+rVV10 is typically 20 to 30% too narrow, by our tests."], "caution": "Some of these results are doubtful; see the notes after them.", "structure": {"cell": {"a": 8.321, "b": 7.206, "c": 6.701}, "sites": [["Mg", "2a", 0, 0.1542, 0], ["Mg", "2a", 0, 0.8302, 0.4825], ["Mg", "4b", 0.243, 0.6711, 0.0005], ["Se", "2a", 0, 0.1629, 0.6163], ["Se", "4b", 0.2492, 0.3322, 0.1168], ["S", "2a", 0, 0.8315, 0.1164]], "relaxed_in": "r²SCAN+rVV10", "starting_structure": "a calculated one from the Alexandria database"}, "values": {"r²SCAN_gap_without_the_coupling_eV": 3.56, "r²SCAN_gap_with_the_coupling_eV": 3.47, "valence_top_at": "Γ", "conduction_bottom_at": "Γ", "valence_spin_splitting_meV": 2, "valence_spin_splitting_coefficient_α_eV_Å": 0.09, "conduction_spin_splitting_meV": 0, "conduction_spin_splitting_coefficient_α_eV_Å": "under 0.05"}, "ground_state": {"method": "r²SCAN+rVV10", "program": "dft", "energy_above_hull_meV_per_atom": 29, "magnetic_order": "none"}, "notes_on_the_results": {"notes": ["Without the coupling, the valence edge at Γ has three levels within 76 meV. With it, the second pair of levels there lies 50 meV lower than the first, and the third 350 meV lower. The closest fit to one threefold level has a split-off energy of 320 meV. That doesn't count as a value, since without the coupling another level lies only 223 meV beyond them, and may be among those pairs.", "Without the coupling, the conduction edge isn't a threefold level that lies clear of the other bands, so it gets no split-off energy.", "Spins at the valence edge: the band's two branches lie 2.0 meV apart. The edge lies 0.012 Å⁻¹ from Γ, where time reversal makes them meet, and under 1 meV higher than the band there. Near Γ they part by 2αk, with a linear coefficient α of 0.09 eV Å along [1 0 0], 0.05 along [0 1 0], and next to nothing at right angles to both. The spins circle round the point at right angles to k, in Rashba's pattern. Their component along any one axis makes up at most 80% of their squared length, with each direction of k weighted by its splitting squared. But the spin–orbit field that splits the branches keeps less to one axis than the spins do, since they follow it more fully along some axes than along others. The field's share, which is the largest α² over the sum of α² along α's three principal axes, is 72%, and counts as the overall share.", "Spins at the conduction edge: the band's two branches lie within 1 meV of each other. Near Γ they have no splitting that is linear in k, or one with a coefficient under 0.05 eV Å.", "The remaining notes are on the crystal's structure and ground state.", "Learned potentials relaxed some other structures of this formula and put them higher, and DFT didn't calculate them, so one may still be lower."]}, "run_times": {"this_property": ["r²SCAN single point, 2 runs (16 atoms): 12 s (24 k-points) and 39 s (96 k-points) on 4 vCPUs (AMD EPYC).", "r²SCAN single point with band energies (16 atoms, 24 k-points, bands at 72 k-points): 23 s on 16 vCPUs (AMD EPYC).", "r²SCAN single point with band energies, 2 runs (16 atoms, 24 k-points): 13 s (bands at 5 k-points) and 26 s (bands at 9 k-points) on 4 vCPUs (AMD EPYC).", "r²SCAN+SOC single point with band energies (16 atoms, 24 k-points, with a search for the band edges): 5.0 min on 16 vCPUs (AMD EPYC).", "Together these used 92 vCPU-minutes."]}}